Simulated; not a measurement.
{"formula": "Fe2V4O13", "space_group": "P2_1/c", "property": "pair of antisites", "of": {"defect": "Fe and V on each other's sites", "charge": 0}, "method": {"name": "r²SCAN+U (U = 2.5 eV on Fe and 1 eV on V) supercell, relaxed in a fixed cell", "program": "dft", "known_error": "It wasn't checked against measurement; in our tests larger cells changed it by up to 0.52 eV, and may change it by more where the two atoms aren't neighbours or leave their sites."}, "notes": ["Two nearby atoms of unlike elements, from among Fe and V, were exchanged in an antiferromagnetic supercell of 152 atoms that repeats every 12.6 Å, and all atoms were relaxed in the fixed cell.", "Only the neutral defect was calculated, though in a crystal with a gap a charged one may cost less.", "An element's sites are numbered in the order in which the structure lists them.", "The remaining notes are on the crystal's structure and ground state.", "In our tests on oxides, the gap in r²SCAN with a U missed measured ones by 0.5 eV on average, and was about as often too wide as too narrow.", "r²SCAN+U can choose the wrong magnetic order, or give one to a crystal that really has none."], "caution": "Some of these results are doubtful; see the notes after them.", "values": {"energy_to_exchange_two_nearby_atoms_eV": 1.58}, "structure": {"cell": {"a": 8.359, "b": 9.421, "c": 14.614, "beta": 102.63}, "sites": [["Fe", "4e", 0.193, 0.0006, 0.0073], ["Fe", "4e", 0.3052, 0.0011, 0.4837], ["V", "4e", 0.0418, 0.7097, 0.0919], ["V", "4e", 0.1405, 0.7405, 0.8239], ["V", "4e", 0.2538, 0.2237, 0.6721], ["V", "4e", 0.4683, 0.2134, 0.9057], ["O", "4e", 0.0084, 0.6178, 0.5464], ["O", "4e", 0.0571, 0.1668, 0.6845], ["O", "4e", 0.1386, 0.6157, 0.0243], ["O", "4e", 0.1414, 0.1371, 0.4116], ["O", "4e", 0.1602, 0.6155, 0.3902], ["O", "4e", 0.1579, 0.7136, 0.2093], ["O", "4e", 0.2326, 0.1156, 0.125], ["O", "4e", 0.28, 0.6196, 0.8702], ["O", "4e", 0.319, 0.1128, 0.6006], ["O", "4e", 0.3469, 0.6399, 0.5763], ["O", "4e", 0.3496, 0.116, 0.9588], ["O", "4e", 0.3872, 0.2245, 0.7834], ["O", "4e", 0.493, 0.1151, 0.4527]], "relaxed_in": "r²SCAN+U (U = 2.5 eV on Fe and 1 eV on V)", "starting_structure": "a measured one from the Crystallography Open Database"}, "ground_state": {"method": "r²SCAN+U", "program": "dft", "energy_above_hull_meV_per_atom": 0, "magnetic_order": "antiferromagnetic"}, "notes_on_the_results": {"notes": ["The cheapest pair is Fe1–V2 (3.59 Å), whose exchange takes 1.58 eV.", "The mean distance to the atoms that were nearest to each site goes from 2.00 to 1.90 Å with V on Fe1's site (6 O, which end at 1.64 to 2.14 Å) and from 1.71 to 1.86 Å with Fe on V2's site (4 O, which end at 1.76 to 1.96 Å). Those atoms are each site's nearest before the swap, and needn't be so afterwards.", "The exchanged atoms' moments: Fe +3.6 μB, against −4.0 on its own site. Each is counted in a sphere whose size follows the atom's shortest bond, so part of a change can come from that. It has a net moment of 10.00 μB. The crystal's gap in r²SCAN+U is 2.61 eV, and the swap leaves 2.0 electrons in it, about 0.3 eV above the valence band, and 2.0 empty states in it, about 1.9 eV above the valence band. Further empty levels lie down to about 0.3 eV under the conduction band, and further filled levels lie up to about 0.1 eV above the valence band.", "With a U, electrons can settle in several states. Those beside the swap weren't fully searched, and no start moved an electron between atoms, so a lower state may have been missed.", "A learned potential (PET-OMat) finds the crystal itself ready to distort, which may be its own error, so DFT started from the undistorted crystal. Other minima weren't looked for, and one may be lower. Also relaxed: Fe1–V3 (3.50 Å), at the same energy; Fe2–V2 (3.33 Å), 0.02 eV higher; Fe1–V4 (3.61 Å), 0.05 eV higher; Fe2–V1 (3.48 Å), 0.06 eV higher; Fe2–V1 (3.58 Å), 0.08 eV higher; Fe2–V3 (3.56 Å), 0.10 eV higher; Fe1–V4 (3.48 Å), 0.13 eV higher; Fe1–V1 (3.49 Å), 0.66 eV higher; Fe2–V4 (3.49 Å), 0.79 eV higher; Fe1–V1 (3.36 Å), 1.15 eV higher; Fe2–V4 (3.33 Å), 1.20 eV higher."]}, "run_times": {"this_property": ["Choice of a supercell: 2 s on 16 vCPUs (AMD EPYC).", "The learned potential PET-OMat, relaxations of a supercell with an antisite pair (152 atoms, 12 defect positions): 4.0 min on 16 vCPUs (AMD EPYC).", "r²SCAN+U relaxation in a fixed cell, 17 runs (152 atoms, 3 k-points, spin-polarised): from 95 s (6 steps) to 10 min (18 steps) on 16 vCPUs (AMD EPYC), summing to 86 min.", "r²SCAN+U single point, 44 runs (spin-polarised): from 27 s (76 atoms, 6 k-points) to 3.2 min (152 atoms, 8 k-points) on 16 vCPUs (AMD EPYC), summing to 74 min.", "Together these used 44 vCPU-hours.", "Its runs, timed or not, include those on the perfect crystal."]}}